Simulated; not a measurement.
{"formula": "Sr2YWO6", "space_group": "C2/m", "property": "orbital make-up of the electronic states", "method": {"name": "r²SCAN+U (U = 3 eV on W), with Löwdin's projections of the states", "program": "our DFT code", "known_error": "In our tests on eleven compounds of Cr to Ni, VASP's U, which acts on other orbitals than our DFT code's, gave the d states 1 to 9 points more of the valence edge, in one made the lowest empty state another band's, and moved the d states' centre up by up to 0.4 eV and the anion's p down by up to 0.6 in the five where those were compared, while another choice of orbitals often changes a share by 10 to 60% of itself."}, "notes": ["Our DFT code projects the states on free atoms' orbitals, made orthogonal by Löwdin's method, and our own script averages over energy, so counts and shares are approximate.", "A shell's centre is the mean energy of the middle 80% of its filled states, over all its element's atoms, and its marks are the means around their 10% and 90% points. Its count includes its share of the bonds, so a formally empty shell has one too.", "What a shell has below the lowest energy that is counted, as in the 2s bands of N, O and F, is left out, so its count can be short.", "Energies are from the valence-band top, and states are counted down to −12 eV. A shell may have gaps between its marks, so its centre is a mean and needn't be a level. Weight in a distant band can pull a mark far out, and the centre too.", "The U lowers the filled states of the shell that it acts on and raises the empty ones, so these figures depend on its size.", "The shares of the highest filled and the lowest empty state are means over any states that are degenerate with them. Those within 0.3 eV can differ, since a flatter band nearby can outweigh that state.", "The rest of the states lies in shells that aren't named, such as most elements' outer s, or in no orbital, as between the atoms. Most metals' empty p shells aren't projected on, so their neighbours' counts and shares take in part of that weight.", "The empty d shell of Sr is projected on for the shares, and not for the counts.", "The d shells of Sr and Y are wide enough to take in part of the neighbours' states, so their weight in the filled states can be too high.", "These states are calculated without spin–orbit coupling, which would split W 5d.", "The remaining notes are on the crystal's structure and ground state.", "The gap in r²SCAN+U may be too narrow, but a U on Mo or W can also open a gap in a crystal that is really a metal.", "The magnetic orders were compared without spin–orbit coupling, which is strong on W, and can change which is lowest.", "r²SCAN+U can choose the wrong magnetic order, or give one to a crystal that really has none.", "A U can give moments to a compound with one d electron that really has none, as it does the metal SrVO₃, and VO₂, whose ions really pair."], "caution": "The crystal's structure or ground state is in some doubt; see the notes after the results.", "structure": {"cell": {"a": 9.971, "b": 5.873, "c": 5.891, "beta": 125.62}, "sites": [["Sr", "4i", 0.2477, 0, 0.7315], ["Y", "2a", 0, 0, 0], ["W", "2d", 0, 0.5, 0.5], ["O", "4i", 0.2721, 0, 0.1854], ["O", "8j", 0.0491, 0.2604, 0.3126]], "relaxed_in": "r²SCAN+U (U = 3 eV on W)", "starting_structure": "a calculated one from the Alexandria database"}, "values": {"filled_shells": {"Y 4d": {"electrons_per_atom": 1.3, "centre_eV": -4.61, "lower_mark_eV": -6.4, "upper_mark_eV": -2.8}, "W 5d": {"electrons_per_atom": 3.2, "centre_eV": -5.3, "lower_mark_eV": -6.5, "upper_mark_eV": -0.5}, "O 2p": {"electrons_per_atom": 5.1, "centre_eV": -4.09, "lower_mark_eV": -6.1, "upper_mark_eV": -2.7}}, "shares_within_0.3_eV_of_the_valence_band_top_percent": {"W 5d": 52, "O 2p": 37, "Y 4d": 4, "Sr 4d": 4, "the rest": 3}, "shares_within_0.3_eV_of_the_conduction_band_bottom_percent": {"W 5d": 65, "Y 4d": 15, "O 2p": 12, "Sr 4d": 5, "the rest": 2}, "shares_of_the_highest_filled_state_percent": {"W 5d": 52, "O 2p": 40, "Sr 4d": 4, "the rest": 4}, "shares_of_the_lowest_empty_state_percent": {"W 5d": 66, "Y 4d": 18, "O 2p": 10, "Sr 4d": 4, "the rest": 2}}, "ground_state": {"method": "r²SCAN+U", "program": "our DFT code", "energy_above_hull_meV_per_atom": 17, "magnetic_order": "antiferromagnetic"}, "notes_on_the_results": {"notes": ["The remaining notes are on the crystal's structure and ground state.", "The lowest calculated mixture of competing phases rests on the fitted energy of W, with which that metal's compounds are usually off by 0.1 eV for each of its atoms, and seldom by over 0.3. Alloys and other metal-rich compounds of W are left out in r²SCAN+U, and one of them might lower the mixture.", "The electrons with a U may settle in several states, and this is the lowest that a search found in this cell."]}, "run_times": {"this_property": ["Our DFT code, r²SCAN+U single point with density of states, 2 runs (20 atoms, 75 k-points, 700-point k-mesh for the density of states, spin-polarised): 2.3 to 2.8 min each on 16 vCPUs (AMD EPYC).", "Of these, the runs added for the analysis of the shells (methods run: r²SCAN+U) used 45 vCPU-minutes.", "Of these, the runs added for the analysis of the band edges (methods run: r²SCAN+U) used 37 vCPU-minutes.", "A calculation may also rest on runs that weren't added for it."]}}